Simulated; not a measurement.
{"formula": "SrTiVO5", "space_group": "C2/c", "property": "orbital make-up of the electronic states", "method": {"name": "r²SCAN+U (U = 1.4 eV on Ti and 1 eV on V), with Löwdin's projections of the states", "program": "our DFT code", "known_error": "In our tests on eleven compounds of Cr to Ni, VASP's U, which acts on other orbitals than our DFT code's, gave the d states 1 to 9 points more of the valence edge, in one made the lowest empty state another band's, and moved the d states' centre up by up to 0.4 eV and the anion's p down by up to 0.6 in the five where those were compared, while another choice of orbitals often changes a share by 10 to 60% of itself."}, "notes": ["Our DFT code projects the states on free atoms' orbitals, made orthogonal by Löwdin's method, and our own script averages over energy, so counts and shares are approximate.", "A shell's centre is the mean energy of the middle 80% of its filled states, over all its element's atoms, and its marks are the means around their 10% and 90% points. Its count includes its share of the bonds, so a formally empty shell has one too.", "What a shell has below the lowest energy that is counted, as in the 2s bands of N, O and F, is left out, so its count can be short.", "Energies are from the valence-band top, and states are counted down to −12 eV. A shell may have gaps between its marks, so its centre is a mean and needn't be a level. Weight in a distant band can pull a mark far out, and the centre too.", "The U lowers the filled states of the shell that it acts on and raises the empty ones, so these figures depend on its size.", "The shares of the highest filled and the lowest empty state are means over any states that are degenerate with them. Those within 0.3 eV can differ, since a flatter band nearby can outweigh that state.", "The rest of the states lies in shells that aren't named, such as most elements' outer s, or in no orbital, as between the atoms. Most metals' empty p shells aren't projected on, so their neighbours' counts and shares take in part of that weight.", "The empty d shell of Sr is projected on for the shares, and not for the counts.", "The d shell of Sr is wide enough to take in part of the neighbours' states, so its weight in the filled states can be too high.", "The remaining notes are on the crystal's structure and ground state.", "r²SCAN+U can choose the wrong magnetic order, or give one to a crystal that really has none.", "A U can give moments to a compound with one d electron that really has none, as it does the metal SrVO₃, and VO₂, whose ions really pair."], "caution": "The crystal's structure or ground state is in some doubt; see the notes after the results.", "structure": {"cell": {"a": 6.699, "b": 9.246, "c": 7.217, "beta": 111.82}, "sites": [["Sr", "4e", 0, 0.3263, 0.25], ["Ti", "4a", 0, 0, 0], ["V", "4e", 0, 0.6814, 0.25], ["O", "4e", 0, 0.0593, 0.25], ["O", "8f", 0.0923, 0.2007, 0.6007], ["O", "8f", 0.187, 0.4391, 0.919]], "relaxed_in": "r²SCAN+U (U = 1.4 eV on Ti and 1 eV on V)", "starting_structure": "a calculated one from the Alexandria database"}, "values": {"filled_shells": {"Ti 3d": {"electrons_per_atom": 1.9, "centre_eV": -5.29, "lower_mark_eV": -6.3, "upper_mark_eV": -3.0}, "V 3d": {"electrons_per_atom": 3.0, "centre_eV": -4.46, "lower_mark_eV": -6.2, "upper_mark_eV": -0.3}, "O 2p": {"electrons_per_atom": 5.0, "centre_eV": -4.53, "lower_mark_eV": -6.1, "upper_mark_eV": -2.9}}, "shares_within_0.3_eV_of_the_valence_band_top_percent": {"V 3d": 62, "O 2p": 29, "Ti 3d": 5, "Sr 4d": 1, "the rest": 3}, "shares_within_0.3_eV_of_the_conduction_band_bottom_percent": {"V 3d": 49, "Ti 3d": 37, "O 2p": 12, "Sr 4d": 1, "the rest": 2}, "shares_of_the_highest_filled_state_percent": {"V 3d": 62, "O 2p": 33, "Sr 4d": 3, "the rest": 2}, "shares_of_the_lowest_empty_state_percent": {"V 3d": 50, "Ti 3d": 41, "O 2p": 7, "Sr 4d": 1, "the rest": 1}, "other_spins_edge_below_the_valence_band_top_eV": 2.58, "other_spins_edge_above_the_conduction_band_bottom_eV": 0.45, "top_and_bottom_have_opposite_spins": false}, "ground_state": {"method": "r²SCAN+U", "program": "our DFT code", "energy_above_hull_meV_per_atom": 53, "magnetic_order": "ferromagnetic", "kind_of_order_is_decided_in_this_method": false}, "notes_on_the_results": {"notes": ["The remaining notes are on the crystal's structure and ground state.", "The magnetic order is undecided, since the lowest states are too close to rank with confidence.", "The gap depends on the order: in r²SCAN+U and on the same k-points, another state, with opposed spins and no net moment, has a gap that is 0.39 eV wider.", "The electrons with a U may settle in several states, and this is the lowest that a search found in this cell."]}, "run_times": {"this_property": ["Our DFT code, r²SCAN+U single point with density of states, 2 runs (16 atoms, 180 k-points, 1,089-point k-mesh for the density of states, spin-polarised): 86 to 95 s each on 16 vCPUs (AMD EPYC).", "Of these, the runs added for the analysis of the shells (methods run: r²SCAN+U) used 23 vCPU-minutes.", "Of these, the runs added for the analysis of the band edges (methods run: r²SCAN+U) used 25 vCPU-minutes.", "A calculation may also rest on runs that weren't added for it."]}}